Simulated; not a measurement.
{"formula": "SrCu2Si", "space_group": "R-3m", "property": "surface energy and work function", "of": {"face": "(1 0 -1 1)", "termination": "half a plane of Sr, with Cu at 0.66 Å beneath it as cut"}, "method": {"name": "r²SCAN on a slab", "program": "dft", "known_error": "In our r²SCAN tests, work functions were 0.2 eV too low on average and up to 0.7 (37 faces of 16 crystals), and five elements' mean surface energies within 21% of measurement; compounds' are untested."}, "notes": ["The surface stress is rough: in our test on one face of a metal, it went from 0.8 to 1.9 N/m with the mesh and the thickness.", "The cut leaves half of one plane on each side, and a face that ends in a whole plane can have very different values.", "The cut breaks 17.9 Sr–Cu (3.00 to 3.30 Å), 13.4 Sr–Si (3.56 Å), 8.9 Cu–Cu (2.49 Å) and 8.9 Cu–Si (2.41 Å) bonds per nm², for the two new faces together.", "The slab is bare and stoichiometric. A learned potential (PET-OMat) chose its cut and starting positions, from which r²SCAN relaxed it. A reconstruction may have been missed, and no other thickness was tried."], "structure": {"cell": {"a": 4.131, "c": 15.863}, "sites": [["Sr", "3a", 0, 0, 0], ["Cu", "6c", 0, 0, 0.1894], ["Si", "3b", 0, 0, 0.5]], "relaxed_in": "r²SCAN", "starting_structure": "a calculated one from the Alexandria database", "slab": {"atoms": 32, "thickness_A": 14.0, "surface_cell": {"a": 4.13, "b": 10.84, "gamma": 90.0}}}, "values": {"surface_energy_J_per_m2": 1.28, "work_function_eV": 2.76, "tensile_surface_stress_averaged_over_directions_N_per_m": 0.0, "outer_atoms_move_out_from_slab_middle_A": {"Sr": -0.11}}, "ground_state": {"method": "r²SCAN", "program": "dft", "energy_above_hull_meV_per_atom": 6, "magnetic_order": "none"}, "notes_on_the_results": {"notes": ["Another cut of this face gives 1.28 J/m², as the mean of its two sides.", "Another cut of this face gives 1.2 J/m²."]}, "run_times": {"this_property": ["The learned potential PET-OMat, first guess at the structure, which DFT may not use (4 atoms): 7 s on 4 vCPUs (AMD EPYC).", "The learned potential PET-OMat, screening and relaxations of candidate slabs, 3 runs (at most 112 atoms): from 28 s (1 face) to 2.5 min (13 faces) on 16 vCPUs (AMD EPYC), summing to 3.5 min.", "r²SCAN relaxation in a fixed cell, 6 runs (cell with vacuum): from 11 s (12 atoms, 81 k-points, 5 steps) to 63 s (32 atoms, 35 k-points, 5 steps) on 16 vCPUs, summing to 3.9 min.", "r²SCAN single point, 4 runs: from 30 s (12 atoms, 196 k-points, cell with vacuum) to 76 s (4 atoms, 3,724 k-points) on 4 vCPUs (Intel Xeon), summing to 3.5 min.", "r²SCAN single point, 8 runs: from 19 s (8 atoms, 1,330 k-points) to 57 s (32 atoms, 70 k-points, cell with vacuum) on 16 vCPUs (AMD EPYC), summing to 4.9 min.", "Together these used 3.5 vCPU-hours.", "These runs were for 6 cuts of its faces together."]}}